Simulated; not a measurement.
{"formula": "Sn2IF3", "space_group": "Cmcm", "property": "Seebeck coefficient against doping and temperature", "of": {"carriers": "electrons"}, "method": {"name": "Boltzmann equation at a constant relaxation time, on r²SCAN's bands with spin–orbit coupling", "program": "The DFT code and BoltzTraP2 26.3.1", "known_error": "In our only tests with gaps over 1 eV in r²SCAN, on three oxides and TiCoSb, whose gaps reach 2.2 eV, it fell short of all 14 measured coefficients, typically by a third. Our checks add no k-points between the lines that a note describes, so a value can occasionally be off by several times what they show, above all where many bands cross near an edge, as in a supercell."}, "notes": ["Each mass is that of one parabolic band with as many electrons and the same conductivity or Seebeck coefficient.", "The values without an axis are for grains of all orientations side by side.", "While one sign of carrier conducts, the coefficient depends on how the relaxation time changes with energy, and not on its length. The second set of values has scattering in proportion to the density of states, which in doped crystals missed measurements by more, nearly always falling short, and sometimes had the wrong sign.", "Doping only moves the Fermi level in the static crystal's bands, which is crude at 10²¹ per cm³. Phonon drag and polarons are left out, and whether the crystal can be so doped or so heated isn't calculated.", "The remaining notes are on the crystal's structure and ground state.", "The gap of a halide in r²SCAN is typically 25 to 35% too narrow, by our tests.", "With spin–orbit coupling a gap in r²SCAN is usually too narrow, so it needn't be nearer the real one than the gap without."], "structure": {"cell": {"a": 4.311, "b": 14.168, "c": 9.055}, "sites": [["Sn", "8f", 0, 0.1416, 0.0382], ["I", "4c", 0, 0.4987, 0.25], ["F", "4c", 0, 0.2077, 0.25], ["F", "8f", 0, 0.2902, 0.5399]], "relaxed_in": "r²SCAN", "starting_structure": "a calculated one from the Materials Project"}, "values": {"net_doping_per_cm3": [1e+18, 1e+19, 1e+20, 1e+21], "seebeck_coefficient_microvolt_per_K": {"300 K": [-573, -376, -191, -67], "600 K": [-675, -477, -284, -116], "900 K": [-729, -531, -334, -151]}, "seebeck_coefficient_with_scattering_by_density_of_states_microvolt_per_K": {"300 K": [-489, -297, -137, -33], "600 K": [-603, -406, -217, -68], "900 K": [-663, -465, -270, -100]}, "seebeck_coefficient_by_axis_microvolt_per_K": {"a": {"300 K": [-572, -375, -189, -63], "600 K": [-670, -472, -278, -110], "900 K": [-723, -524, -328, -145]}, "b": {"300 K": [-599, -406, -247, -97], "600 K": [-746, -548, -352, -153], "900 K": [-786, -587, -388, -186]}, "c": {"300 K": [-570, -373, -186, -60], "600 K": [-665, -467, -273, -107], "900 K": [-718, -520, -324, -142]}}, "conductivity_over_relaxation_time_1e18_per_ohm_m_s": {"300 K": [0.039, 0.39, 3.8, 36], "600 K": [0.037, 0.37, 3.7, 34], "900 K": [0.034, 0.34, 3.4, 31]}, "conductivity_over_relaxation_time_by_axis_1e18_per_ohm_m_s": {"a": {"300 K": [0.056, 0.56, 5.4, 49], "600 K": [0.051, 0.51, 5.0, 45], "900 K": [0.046, 0.46, 4.6, 41]}, "b": {"300 K": [0.007, 0.069, 0.68, 15], "600 K": [0.01, 0.11, 1.1, 16], "900 K": [0.013, 0.13, 1.4, 16]}, "c": {"300 K": [0.055, 0.55, 5.3, 45], "600 K": [0.049, 0.49, 4.8, 41], "900 K": [0.043, 0.43, 4.3, 38]}}, "fermi_level_above_the_conduction_band_bottom_eV": {"300 K": [-0.1, -0.04, 0.03, 0.18], "600 K": [-0.26, -0.14, -0.02, 0.16], "900 K": [-0.45, -0.28, -0.09, 0.14]}, "conductivity_mass_in_electron_masses": {"300 K": [0.71, 0.72, 0.74, 0.78], "600 K": [0.76, 0.76, 0.77, 0.83], "900 K": [0.82, 0.82, 0.83, 0.9]}, "seebeck_mass_in_electron_masses": {"300 K": [1.8, 1.9, 1.9, 2.3], "600 K": [2.0, 2.0, 2.1, 2.1], "900 K": [2.1, 2.1, 2.1, 2.0]}, "highest_power_factor_over_relaxation_time_1e10_W_per_m_K2_s": {"300 K": 17, "600 K": 47, "900 K": 72}, "doping_at_that_power_factor_per_cm3": {"300 K": 6e+20, "600 K": 7e+20, "900 K": 9e+20}, "seebeck_coefficient_at_that_power_factor_microvolt_per_K": {"300 K": -90, "600 K": -140, "900 K": -162}, "with_a_coefficient_of_at_least_100_microvolt_per_K": {"highest_power_factor_over_relaxation_time_1e10_W_per_m_K2_s": {"300 K": 17}, "doping_at_that_power_factor_per_cm3": {"300 K": 4e+20}, "seebeck_coefficient_at_that_power_factor_microvolt_per_K": {"300 K": -102}}, "gap_of_these_bands_eV": 2.69}, "ground_state": {"method": "r²SCAN", "program": "dft", "energy_above_hull_meV_per_atom": 0, "magnetic_order": "none"}, "notes_on_the_results": {"notes": ["The bands have a gap of 2.69 eV, against a gap of 2.81 eV without spin–orbit coupling.", "Within 0.3 eV of their bottom, the conduction bands have minima at Γ (one valley), at a point near k = (0.51, 0.01, 0) (2 valleys, 0.02 eV higher), at a point near k = (0.29, 0, 0.42) (2 valleys, 0.09 eV higher), at Γ (one valley, 0.11 eV higher) and further off at other points. Here k is in the reciprocal axes of the conventional cell. Valleys with a barrier of under 15 meV between them count as one. Where two bands cross, the interpolation can make the crossing look like a valley.", "The sums count the calculated bands' states within 1.2 eV of the band edges, with BoltzTraP2's limit on the Fermi function's argument (fd._FD_XMAX) set to 60. For the second set, our script finds the mean squared velocity at each energy in bins of 0.005 meV, on up to eight randomly shifted k-meshes.", "BoltzTraP2 interpolated the bands from 831 k-points that symmetry leaves distinct, and misses further points near the edges by about 1 meV. The crystal's lattice planes lie up to 9.1 Å apart, so each k-point near a band edge was put on a line of 12 across the zone, at right angles to those planes. As a check, the sums were repeated with lines of half as many, and with a Fourier series that is smoother from one line to the next, each time with other random shifts. That changes the given tables of Seebeck coefficients and conductivities by 2% or less, with a coefficient's size taken as at least 86 μV/K and at most 500.", "The highest power factor is sought among the dopings of 10¹⁷ to 10²¹ per cm³ that give the coefficient the carriers' own sign, and leave the Fermi level within 0.5 eV of the gap. At 300 K its coefficient is under 100 μV/K in size, so the carriers' own conduction of heat would leave a poor thermoelectric."]}, "run_times": {"this_property": ["r²SCAN+SOC single point with band energies, 3 runs (12 atoms, 48 k-points): from 18 s (bands at 34 k-points) to 46 s (bands at 152 k-points) on 16 vCPUs (AMD EPYC), summing to 1.8 min.", "r²SCAN+SOC single point with band energies, 3 runs (12 atoms, 48 k-points, bands at 175 k-points): 53 s to 2.4 min each on 16 vCPUs (Intel Xeon), summing to 5.4 min.", "BoltzTraP2, band interpolation and Boltzmann transport, 3 runs (12 atoms, 8 bands): from 11 s (658 irreducible k-points) to 17 s (831 irreducible k-points) on 4 vCPUs (AMD EPYC), summing to 42 s.", "BoltzTraP2, band interpolation and search for valleys (12 atoms, 8 bands, 312 irreducible k-points): 3 s on 4 vCPUs (AMD EPYC).", "Together these used 2.0 vCPU-hours."]}}